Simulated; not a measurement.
{"formula": "Tl2CuVS4", "space_group": "Fddd", "property": "relaxed structure and formation energy", "method": {"name": "r²SCAN+rVV10", "program": "our DFT code"}, "notes": ["A learned potential took the relaxation's first steps, and DFT finished it. No distortion of lower symmetry was looked for, except any that an order of spins or orbitals brings, so the crystal may be unstable against one.", "The values with spin–orbit coupling rest on a further run, with no atom moved. All the others leave it out. In our tests on six compounds, our DFT code and VASP differed by 0.01 eV per atom on average in the coupling's effect on the formation energy.", "The hull is built from a list of measured and predicted phases of these elements, in the same method. Most of those were relaxed by a learned potential and then loosely by DFT, which in a few left the potential's cell as it was.", "In our tests the cohesive energies of 22 transition metals missed by 0.4 eV per atom on average, and a compound carries its elements' errors in proportion.", "Without spin–orbit coupling, which lowers free atoms of Tl, Pb, Bi and Po, the cohesive energy is too high.", "The formation energy is relative to hcp Tl, fcc Cu, bcc V and orthorhombic S₈.", "Our list of phases has no other structure of this formula, so none was compared.", "r²SCAN+rVV10 puts Cu's and Ag's filled d levels too high, so such a compound's gap is typically 0.6 to 1.1 eV too narrow, and can close."], "values": {"formation_energy_eV_per_atom": -0.725, "energy_above_hull_meV_per_atom": 0, "cohesive_energy_eV_per_atom": 3.99, "band_gap_eV": 1.2, "gap_is_direct": false, "least_direct_gap_eV": 1.35, "density_g_per_cm3": 5.65, "volume_Å3_per_atom": 23.91, "magnetic_order": "none", "formation_energy_with_spin_orbit_eV_per_atom": -0.684, "band_gap_with_spin_orbit_eV": 1.17, "least_direct_gap_with_spin_orbit_eV": 1.32, "dimensions_of_bonding": 3, "is_polar": false, "nearest_neighbours_Å": {"V–S": 2.16, "Cu–S": 2.29, "Tl–S": 3.19}, "neighbours": {"Tl": "8 S (2 at 3.19, 2 at 3.28 and 4 at 3.45 Å)", "Cu": "4 S at 2.29 Å and 2 V at 2.68 Å [CuS₄ tetrahedron, angles 101 to 114°]", "V": "4 S at 2.16 Å and 2 Cu at 2.68 Å [VS₄ tetrahedron]", "S": "1 V at 2.16 Å, 1 Cu at 2.29 Å (V–S–Cu 74°) and 4 Tl (1 at 3.19, 1 at 3.28 and 2 at 3.45 Å)"}, "shortest_distances_of_other_pairs_Å": {"Tl–Cu": 3.85, "Tl–V": 3.85}, "lowest_mixture_of_other_formulas": [{"formula": "Tl3Cu3V2S8", "space_group": "C2", "share_of_atoms": 0.667, "formation_energy_eV_per_atom": -0.722, "structure_is_by_analogy": true}, {"formula": "Tl3VS4", "space_group": "I-43m", "share_of_atoms": 0.333, "formation_energy_eV_per_atom": -0.722, "structure_is_from": "the Materials Project"}], "energy_above_that_mixture_meV_per_atom": -3}, "structure": {"origin_choice": 2, "cell": {"a": 5.366, "b": 13.046, "c": 21.864}, "sites": [["Tl", "16g", 0.125, 0.125, 0.4462], ["Cu", "8a", 0.125, 0.125, 0.125], ["V", "8b", 0.125, 0.125, 0.625], ["S", "32h", 0.1048, 0.2788, 0.9323]], "relaxed_in": "r²SCAN+rVV10", "before_relaxation": {"source": "a guess, made by putting other elements into another crystal's structure, and relaxing or resizing it with learned potentials", "space_group": "Fddd", "origin_choice": 2, "cell": {"a": 5.403, "b": 13.583, "c": 22.155}, "sites": [["Tl", "16g", 0.125, 0.125, 0.4484], ["Cu", "8a", 0.125, 0.125, 0.125], ["V", "8b", 0.125, 0.125, 0.625], ["S", "32h", 0.1043, 0.2821, 0.9313]]}}, "notes_on_the_results": {"notes": ["Through its 8 S, Tl shares faces with 2 Tl, edges with 6 Tl, 2 Cu and 3 V, and corners with 4 Tl, 4 Cu and 2 V. Through its 4 S, Cu shares edges with 4 Tl and 2 V, and corners with 8 Tl. Through its 4 S, V shares edges with 6 Tl and 2 Cu, and corners with 4 Tl.", "The relaxed crystal is itself among the listed phases, one built by analogy with a form of Rb₂CuVS₄.", "No moments survive from a start with parallel spins.", "The band gap is indirect, from a point near k = (0.39, 0, 0) to a point near k = (0.13, 0, 0). The least direct gap lies at a point near k = (0.23, 0, 0). Here k is in the reciprocal axes of the conventional cell."], "on_the_method": {"known_error": "On compounds with a large volume per atom in our tests, it missed measured formation enthalpies by 0.06 eV per atom and volumes by 1.7% on average. Its competing phases and elements may have used any of our builds. Put on one zero, their energies agreed within 0.13 meV per atom in nine of ten, but about one magnetic run in fifty ended in another state."}}, "run_times": {"relaxation_and_ground_state": ["The learned potential PET-OMat, first guess at the structure, which DFT may not use (16 atoms): 11 s on 4 vCPUs (Intel Xeon).", "Our DFT code, r²SCAN+rVV10 single point (16 atoms, 45 k-points, spin-polarised): 11 s on 16 vCPUs (Intel Xeon).", "Our DFT code, r²SCAN+rVV10 single point (16 atoms, 20 k-points): 19 s on 4 vCPUs (Intel Xeon).", "Our DFT code, r²SCAN+rVV10 relaxation, 2 runs (16 atoms): 18 s (160 k-points, 2 steps) and 23 s (45 k-points, 7 steps) on 16 vCPUs (Intel Xeon).", "Our DFT code, r²SCAN+rVV10 single point with band energies, 2 runs (16 atoms, 45 k-points): 10 s (bands at 25 k-points) and 12 s (bands at 42 k-points) on 16 vCPUs (Intel Xeon).", "Our DFT code, r²SCAN+rVV10+SOC single point with band energies (16 atoms, 20 k-points, bands at 14 k-points): 35 s on 16 vCPUs (Intel Xeon).", "Together these used 31 vCPU-minutes."]}}